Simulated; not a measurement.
{"formula": "ScRuRhGa", "space_group": "Pmmm", "property": "plasma frequency and Fermi velocity", "method": {"name": "r²SCAN", "program": "The DFT code and BoltzTraP2 26.3.1", "known_error": "In our tests on 28 metals, its plasma frequencies missed the measured ones by 13% in the median and were mostly too high, most of all in the magnets Fe and FeSn, at 1.7 and 2.6 times the measured."}, "notes": ["BoltzTraP2 interpolated the bands from 540 irreducible k-points. The sums over the Fermi surface are at 300 K, without spin–orbit coupling. The plasma frequency is Drude's, unscreened. All electrons are taken to have one mean free path λ, which isn't calculated. Correlations that make electrons heavier are left out."], "structure": {"cell": {"a": 3.188, "b": 4.273, "c": 4.326}, "sites": [["Sc", "1a", 0, 0, 0], ["Ru", "1d", 0.5, 0, 0.5], ["Rh", "1f", 0.5, 0.5, 0], ["Ga", "1g", 0, 0.5, 0.5]], "relaxed_in": "r²SCAN", "starting_structure": "a calculated one from the Alexandria database"}, "values": {"plasma_frequency_eV": 5.02, "rms_fermi_velocity_1e5_m_per_s": 6.0, "resistivity_times_mean_free_path_1e-16_ohm_m2": 12.0, "lowest_plasma_frequency_eV": 4.92, "highest_plasma_frequency_eV": 5.13, "resistivity_times_mean_free_path_along_best_axis_1e-16_ohm_m2": 11.2, "resistivity_times_mean_free_path_along_worst_axis_1e-16_ohm_m2": 12.7}, "ground_state": {"method": "r²SCAN", "program": "dft", "energy_above_hull_meV_per_atom": 0, "magnetic_order": "none"}, "notes_on_the_results": {"notes": ["The plasma frequency is 5.13 eV along b, 5.01 along a and 4.92 along c, with a root mean square of 5.02. On their own k-mesh, these sums have 0.39 states per eV and atom at the Fermi level.", "The resistivity times λ is 11.2 × 10⁻¹⁶ Ω m² along a, 12.2 along b and 12.7 along c, with a harmonic mean of 12.0."]}, "run_times": {"this_property": ["r²SCAN single point with band energies, 3 runs (4 atoms, 756 k-points): from 11 s (bands at 320 k-points) to 16 s (bands at 540 k-points) on 4 vCPUs (AMD EPYC), summing to 39 s.", "BoltzTraP2, band interpolation and Boltzmann transport, 2 runs (4 atoms, 4 bands): 7 s (216 irreducible k-points) and 8 s (540 irreducible k-points) on 4 vCPUs (AMD EPYC).", "Together these used 3.6 vCPU-minutes."]}}